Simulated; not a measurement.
{"formula": "FeRuIr", "space_group": "Imm2", "property": "magnetic ground state among collinear orders", "method": {"name": "r²SCAN", "program": "dft", "known_error": "On metals of V to Ni other than oxides and halides in our tests, it told rightly whether a magnet has a net moment or is an antiferromagnet in 82 of 96, made strong magnets' net moments 14% too large on average, and gave moments to 13 of 22 that have no magnetic order. Its competing phases and elements may have used any of our builds. Put on one zero, their energies agreed within 0.13 meV per atom in nine of ten, but about one magnetic run in fifty ended in another state."}, "notes": ["The moments are spins alone, and a site's is that within a sphere whose radius is about 0.4 of its atom's shortest bond.", "The values with spin–orbit coupling rest on a further run, with no atom moved and the spins started along c. All the others leave it out.", "r²SCAN puts the magnetic metals Cr, Fe and Co too low in energy beside many of their compounds, so one that has been made can seem unstable, most of all where that element is among its competing phases.", "Plain r²SCAN's moments in the antiferromagnetic metals that we tested were about right where the measured ones are large, but 1 to 2 μB too high where those are about 2 μB or less. Plain r²SCAN also gives moments, small or large, to many metals that have no magnetic order."], "caution": "Some of these results are doubtful; see the notes after them.", "values": {"magnetic_order": "antiferromagnetic", "kind_of_order_is_decided_in_this_method": true, "net_moment_μB_per_formula_unit": 0.0, "site_moments_μB": {"Fe": [2.92, -2.92], "Ru": [0.08, -0.08, 0.05, -0.05], "Ir": [0.09, -0.09, 0.03, -0.03]}, "with_spin_orbit": {"sizes_of_spin_moments_μB": {"Fe": 2.91}}, "without_it_on_the_same_k_points": {"sizes_of_spin_moments_μB": {"Fe": 2.92}}, "list_of_orders": [{"order": "the ground state's order (spins opposed in half of the Fe–Fe pairs at 2.70 Å, none at 3.69 Å, half at 4.57 Å and 3/4 at 4.61 Å)", "energy_meV_per_magnetic_atom": -14.2}, {"order": "parallel spins", "energy_meV_per_magnetic_atom": 0}, {"order": "spins opposed in all of the Fe–Fe pairs at 2.70 Å, none at 3.69 Å, all at 4.57 Å and half at 4.61 Å", "energy_meV_per_magnetic_atom": 11.9}, {"order": "spins opposed in none of the Fe–Fe pairs at 2.70 Å, all at 3.69 Å, all at 4.57 Å and half at 4.61 Å", "energy_meV_per_magnetic_atom": 17.4}]}, "structure": {"cell": {"a": 2.706, "b": 3.684, "c": 7.999}, "sites": [["Fe", "2a", 0, 0, 0], ["Ru", "2a", 0, 0, 0.3371], ["Ir", "2a", 0, 0, 0.6652]], "relaxed_in": "r²SCAN", "starting_structure": "a calculated one from the Alexandria database"}, "ground_state": {"method": "r²SCAN", "program": "dft", "energy_above_hull_meV_per_atom": 142}, "notes_on_the_results": {"notes": ["By their coarse meshes of k-points, the list's energies can be several meV off.", "Spins are opposed in half of the Fe–Fe pairs at 2.71 Å and in none at 3.68 Å.", "This is the lowest state found from ten collinear starts. The list's distances and energies, per Fe, are from rougher runs with fewer k-points, on the structure relaxed from parallel spins. With the two compared states relaxed and with the full k-points, this state lies 19.1 meV per Fe below parallel spins. The list leaves out further states, from +17.5 up.", "By our own fit to the orders' energies, the couplings compete. So a non-collinear order, which this search leaves out, is likely to be lower.", "In its magnetic order, a distortion shifts atoms by up to 0.02 Å, which is averaged out in the structure that is given."]}}